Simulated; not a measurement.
{"formula": "Y2ZrInO", "space_group": "P4/mmm", "property": "magnetic ground state among collinear orders", "method": {"name": "r²SCAN", "program": "dft", "known_error": "On metals with no moment on V to Ni or in an f shell in our tests, it told rightly whether a magnet has a net moment or is an antiferromagnet in 4 of 7, gave moments to 7 of 18 that have no magnetic order, and made weak magnets' moments several times too large. Its competing phases and elements may have used any of our builds. Put on one zero, their energies agreed within 0.13 meV per atom in nine of ten, but about one magnetic run in fifty ended in another state."}, "notes": ["The moments are spins alone, and a site's is that within a sphere whose radius is about 0.4 of its atom's shortest bond."], "caution": "Some of these results are doubtful; see the notes after them.", "structure": {"cell": {"a": 4.848, "c": 4.403}, "sites": [["Y", "2e", 0, 0.5, 0.5], ["Zr", "1a", 0, 0, 0], ["In", "1c", 0.5, 0.5, 0], ["O", "1b", 0, 0, 0.5]], "relaxed_in": "r²SCAN", "starting_structure": "a calculated one from the Alexandria database"}, "values": {"magnetic_order": "antiferromagnetic", "kind_of_order_is_decided_in_this_method": true, "net_moment_μB_per_formula_unit": 0.0, "site_moments_μB": {"Zr": [0.23, -0.23]}, "list_of_orders": [{"order": "the ground state's order (spins opposed in none of the Zr–Zr pairs at 4.39 Å and all at 4.85 Å)", "energy_meV_per_magnetic_atom": -13.7}, {"order": "spins opposed in all of the Zr–Zr pairs at 4.39 Å and all at 4.85 Å", "energy_meV_per_magnetic_atom": -11.6}, {"order": "spins opposed in all of the Zr–Zr pairs at 4.39 Å and none at 4.85 Å", "energy_meV_per_magnetic_atom": -6.3}, {"order": "spins opposed in none of the Zr–Zr pairs at 4.39 Å and half at 4.85 Å", "energy_meV_per_magnetic_atom": -4.8}, {"order": "parallel spins", "energy_meV_per_magnetic_atom": 0}]}, "ground_state": {"method": "r²SCAN", "program": "dft", "energy_above_hull_meV_per_atom": 141}, "notes_on_the_results": {"notes": ["By their coarse meshes of k-points, the list's energies can be several meV off.", "Spins are parallel out to 4.40 Å, and opposed in all of the Zr–Zr pairs at 4.85 Å and in all at 6.55 Å. The spins form alternating (110) layers, 3.4 Å apart. The pairs that O bridges at over 140° are Zr–O–Zr at 4.40 Å (180°), all parallel. DFT often gives a metal weak moments that the real one lacks, so this one's may not be real.", "This is the lowest state found from seven collinear starts. The list's distances and energies, per Zr, are from rougher runs with fewer k-points, on the structure relaxed from parallel spins. With the two compared states relaxed and with the full k-points, this state lies 16.7 meV per Zr below parallel spins. The list leaves out further states, from −1.2 up."]}}